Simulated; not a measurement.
{"formula": "SbAsP2", "space_group": "Cm", "property": "dielectric response", "method": {"name": "r²SCAN perturbation theory for the field, and r²SCAN+rVV10 finite displacements for the vibrations, at 0 K", "program": "dft", "known_error": "In our tests against measurements, in r²SCAN, electronic permittivities of main-group and closed-shell compounds were typically 4% too high (65 crystals), and static ones under 20 were 4% off (85, mostly measured at room temperature)."}, "notes": ["The indices and the reflectance, at normal incidence, hold well below the gap and above the vibrations, and the polarisability is by Clausius and Mossotti's relation. A single permittivity is a mean over directions, and the single index and the reflectance follow from the mean electronic permittivity. The principal indices are listed lowest first, and the birefringence is their spread.", "Tensors have x along a and y in the plane of a and b, and a Born tensor is that of the atom at its site's listed position, with a row for each direction of the field. An element's sites are numbered in the structure's order.", "The listed frequencies are harmonic, at Γ and transverse, with each degenerate set given once. Stability away from Γ wasn't calculated.", "The static permittivity is for a cell that keeps its shape, so it leaves out any part from a piezoelectric strain.", "The values leave out spin–orbit coupling."], "caution": "Some of these results are doubtful; see the notes after them.", "values": {"static_permittivity": 19.9, "electronic_permittivity": 19.1, "ionic_permittivity": 0.81, "refractive_index": 4.37, "principal_refractive_indices": [4.241, 4.392, 4.474], "birefringence": 0.232, "reflectance_below_the_gap": 0.394, "electronic_polarisability_Å3_per_formula_unit": 19.1, "static_permittivity_tensor": [[18.9, 0, -0.5], [0, 20.3, 0], [-0.5, 0, 20.5]], "electronic_permittivity_tensor": [[18.0, 0, -0.3], [0, 19.3, 0], [-0.3, 0, 20.0]], "born_charges_e": [{"site": "Sb", "mean": 1.48, "tensor": [[1.06, 0, -0.33], [0, 1.87, 0], [-0.26, 0, 1.52]]}, {"site": "As", "mean": -0.22, "tensor": [[-0.18, 0, -0.32], [0, -0.27, 0], [-0.03, 0, -0.21]]}, {"site": "P1", "mean": -1.13, "tensor": [[-1.11, 0, 0.22], [0, -1.26, 0], [0.31, 0, -1.03]]}, {"site": "P2", "mean": -0.13, "tensor": [[0.23, 0, 0.42], [0, -0.35, 0], [-0.02, 0, -0.28]]}], "infrared_active_frequencies_cm-1": [104, 109, 125, 188, 284, 306, 317, 343, 436], "permittivity_that_each_adds": [0.19, 0.24, 0.08, 0.02, 0.08, 0.07, 0.08, 0.02, 0.03], "other_optical_frequencies_cm-1": [], "highest_polar_longitudinal_frequency_cm-1": 437}, "structure": {"cell": {"a": 11.224, "b": 3.666, "c": 4.533, "beta": 91.51}, "sites": [["Sb", "2a", 0, 0, 0], ["As", "2a", 0.2317, 0, 0.1912], ["P", "2a", 0.5307, 0, 0.6198], ["P", "2a", 0.7229, 0, 0.5332]], "relaxed_in": "r²SCAN+rVV10", "starting_structure": "a calculated one from the Alexandria database"}, "ground_state": {"method": "r²SCAN+rVV10", "program": "dft", "energy_above_hull_meV_per_atom": 69, "magnetic_order": "none"}, "notes_on_the_results": {"notes": ["Light that passes straight through the layers has indices of 4.392 and 4.471, which differ by 0.079. The least direct gap is only 0.38 eV in r²SCAN+rVV10, whose gaps are usually too narrow, so the electronic permittivity and the figures that grow with it may be too large. In our tests r²SCAN's ε∞ was 7% above measurement in GaAs, but 29% in Cu₂O, whose band edge has d states.", "For a field straight across the layers the static permittivity is 18.9. Of the 0.81 that the ions add to the mean permittivity, 0.24 comes from the vibration at 109 cm⁻¹ (kinetic energy 71% P, 17% Sb and 12% As), 0.19 from that at 104 cm⁻¹ (46% As, 39% Sb and 16% P) and 0.08 from that at 284 cm⁻¹ (74% P and 20% As). The polar vibrations' mean frequency, weighted by what each adds and taken over inverse squares, is 132 cm⁻¹.", "The lowest optical vibration's kinetic energy is 46% As, 39% Sb and 16% P, and the highest one's 99% P.", "With so narrow a gap the electronic permittivity can be far off.", "The remaining notes are on the crystal's structure and ground state.", "In r²SCAN+rVV10, a gap as narrow as this crystal's is often half the real one, or less."]}, "run_times": {"this_property": ["r²SCAN+rVV10 finite-difference Γ-point phonons with their ground state (4 atoms, 400 k-points): 43 s on 16 vCPUs (Intel Xeon).", "r²SCAN DFPT permittivity and Born charges with their ground state (4 atoms, 400 k-points, 3,840-point k-mesh for the density and further k-points of its own for the field's response): 2.8 min on 16 vCPUs (Intel Xeon).", "Together these used 55 vCPU-minutes."]}}